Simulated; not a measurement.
{"formula": "C13H17NO3SSe2", "space_group": "P-1", "property": "relaxed structure and formation energy", "method": {"name": "r²SCAN+rVV10", "program": "dft", "known_error": "On molecular and organic crystals with hydrogen in our tests, none with a Hubbard U, it put 14 formation energies 0.1 eV per atom below their measured enthalpies, and made volumes 5% too small, on average. Its competing phases and elements may have used any of our builds. Put on one zero, their energies agreed within 0.13 meV per atom in nine of ten, but about one magnetic run in fifty ended in another state."}, "notes": ["The hull is built from a list of measured and predicted phases of these elements, in the same method. Most of those were relaxed by a learned potential and then loosely by DFT, which in a few left the potential's cell as it was.", "The formation energy leaves out zero-point energy, which matters with so much hydrogen, and in our tests those of compounds rich in N–H bonds lay 0.06 to 0.19 eV per atom below their measured enthalpies.", "The cohesive energy is relative to free atoms, and not to free molecules.", "An organic compound can lie far above the hull and still keep, since its bonds change only over high barriers.", "The groups are judged by their atoms' distances, and leave out bonds to metals.", "A label such as C1 counts that element's sites, in the structure's order.", "Our list of phases has no other structure of this formula, so none was compared."], "caution": "Some of these results are doubtful; see the notes after them.", "values": {"formation_energy_eV_per_atom": -0.198, "energy_above_hull_meV_per_atom": 180, "cohesive_energy_eV_per_atom": 4.57, "band_gap_eV": 1.82, "gap_is_direct": false, "least_direct_gap_eV": 1.84, "density_g_per_cm3": 1.96, "volume_Å3_per_atom": 9.76, "magnetic_order": "none", "covalent_groups_of_non_metals_per_formula_unit": {"C13H17NO3SSe2": 1}, "dimensions_of_bonding": 0, "is_polar": false, "nearest_neighbours_Å": {"H–O": 0.98, "H–N": 1.02, "C–H": 1.08, "C–C": 1.38, "O–S": 1.44, "C–Se": 1.98}, "neighbours": {"C1, C6, C7 and C11": "1 H at 1.08 Å and 2 C at 1.38 to 1.40 Å (C–C–C 119 to 121°)", "C2": "1 H at 1.10 Å, 1 O at 1.43 Å and 2 C at 1.52 and 1.53 Å", "C3": "3 C (2 at 1.40 and 1 at 1.49 Å)", "C4 and C13": "1 H at 1.09 Å, 2 C at 1.52 to 1.53 Å (C–C–C 110 to 112°) and 1 Se at 1.98 Å", "C5 and C10": "2 H at 1.09 to 1.10 Å (107° apart) and 2 C at 1.52 to 1.53 Å (C–C–C 109 to 113°)", "C8": "2 C at 1.39 Å (121° apart) and 1 S at 1.76 Å", "C9": "3 H (2 at 1.09 and 1 at 1.10 Å) and 1 C at 1.49 Å", "C12": "1 H at 1.09 Å, 1 N at 1.48 Å and 2 C at 1.53 Å", "H1, H2, H3, H4, H5, H6, H8, H9, H11, H12, H13, H14, H15, H16 and H17": "1 C at 1.08 to 1.10 Å", "H7": "1 N at 1.02 Å, facing 1 O at 2.21 Å (N–H···O 138°)", "H10": "1 O at 0.98 Å, facing 1 O at 1.78 Å (O–H···O 178°)", "O1": "1 H at 0.98 Å and 1 C at 1.43 Å", "O2 and O3": "1 S at 1.44 to 1.45 Å", "N": "1 H at 1.02 Å, 1 C at 1.48 Å and 1 S at 1.62 Å (C–N–S 121°)", "Se1 and Se2": "1 C at 1.98 Å and 1 Se at 2.39 Å (C–Se–Se 91°)", "S": "2 O at 1.44 and 1.45 Å (120° apart), 1 N at 1.62 Å and 1 C at 1.76 Å"}, "lowest_mixture_of_other_formulas": [{"formula": "C", "share_of_atoms": 0.304}, {"formula": "H2O", "space_group": "R-3", "share_of_atoms": 0.243, "formation_energy_eV_per_atom": -1.067, "structure_is_from": "the Materials Project"}, {"formula": "CH4", "space_group": "I-43m", "share_of_atoms": 0.236, "formation_energy_eV_per_atom": -0.258, "structure_is_from": "the Materials Project"}, {"formula": "(NH4)2Se5", "space_group": "P2_1/c", "share_of_atoms": 0.122, "formation_energy_eV_per_atom": -0.278, "structure_is_by_analogy": true}, {"formula": "(NH4)2S5", "space_group": "P2_1/c", "share_of_atoms": 0.081, "formation_energy_eV_per_atom": -0.3, "structure_is_from": "the Materials Project"}, {"formula": "Se", "share_of_atoms": 0.013}], "energy_above_that_mixture_meV_per_atom": 180}, "structure": {"cell": {"a": 6.242, "b": 10.452, "c": 11.464, "alpha": 99.47, "beta": 97.97, "gamma": 97.19}, "sites": [["C", "2i", 0.0072, 0.407, 0.3557], ["C", "2i", 0.0281, 0.2298, 0.9671], ["C", "2i", 0.0364, 0.2355, 0.4734], ["C", "2i", 0.0797, 0.7849, 0.1635], ["C", "2i", 0.134, 0.8099, 0.9527], ["C", "2i", 0.1313, 0.3434, 0.4307], ["C", "2i", 0.1892, 0.8046, 0.558], ["C", "2i", 0.2166, 0.6374, 0.6773], ["C", "2i", 0.1761, 0.1635, 0.5484], ["C", "2i", 0.2681, 0.7062, 0.1724], ["C", "2i", 0.3163, 0.7422, 0.6337], ["C", "2i", 0.3416, 0.7464, 0.9685], ["C", "2i", 0.4372, 0.7572, 0.1011], ["H", "2i", 0.0413, 0.2439, 0.7819], ["H", "2i", 0.0538, 0.7859, 0.8592], ["H", "2i", 0.0831, 0.4898, 0.3225], ["H", "2i", 0.0778, 0.0952, 0.5894], ["H", "2i", 0.1582, 0.1681, 0.9725], ["H", "2i", 0.1814, 0.9163, 0.9738], ["H", "2i", 0.1785, 0.5471, 0.9294], ["H", "2i", 0.2053, 0.6028, 0.1344], ["H", "2i", 0.266, 0.8865, 0.5237], ["H", "2i", 0.2209, 0.3745, 0.0787], ["H", "2i", 0.273, 0.1063, 0.4929], ["H", "2i", 0.3056, 0.3775, 0.4564], ["H", "2i", 0.2898, 0.2313, 0.6189], ["H", "2i", 0.3417, 0.7114, 0.2654], ["H", "2i", 0.4912, 0.7739, 0.659], ["H", "2i", 0.4641, 0.7962, 0.9249], ["H", "2i", 0.4205, 0.2934, 0.8904], ["O", "2i", 0.1216, 0.3654, 0.003], ["O", "2i", 0.3002, 0.4225, 0.7486], ["O", "2i", 0.4035, 0.3848, 0.2153], ["N", "2i", 0.3076, 0.6065, 0.9118], ["Se", "2i", 0.1983, 0.9706, 0.233], ["Se", "2i", 0.4536, 0.0574, 0.8233], ["S", "2i", 0.3687, 0.5621, 0.78]], "relaxed_in": "r²SCAN+rVV10", "before_relaxation": {"source": "a measured one from the Crystallography Open Database", "space_group": "P-1", "cell": {"a": 6.433, "b": 10.485, "c": 11.844, "alpha": 99.78, "beta": 99.51, "gamma": 97.08}, "sites": [["C", "2i", 0.0225, 0.4108, 0.3477], ["C", "2i", 0.0247, 0.2269, 0.9679], ["C", "2i", 0.0642, 0.2468, 0.4661], ["C", "2i", 0.0828, 0.7835, 0.1578], ["C", "2i", 0.1286, 0.8137, 0.9566], ["C", "2i", 0.1504, 0.3521, 0.4219], ["C", "2i", 0.1498, 0.7946, 0.5646], ["C", "2i", 0.1908, 0.6356, 0.6834], ["C", "2i", 0.2103, 0.1807, 0.5433], ["C", "2i", 0.2647, 0.7027, 0.1646], ["C", "2i", 0.2811, 0.7377, 0.6391], ["C", "2i", 0.3298, 0.749, 0.9703], ["C", "2i", 0.4272, 0.7564, 0.0985], ["H", "2i", 0.0225, 0.2501, 0.7991], ["H", "2i", 0.0566, 0.7913, 0.8756], ["H", "2i", 0.0811, 0.4814, 0.319], ["H", "2i", 0.133, 0.1438, 0.5959], ["H", "2i", 0.1362, 0.1711, 0.9702], ["H", "2i", 0.17, 0.9081, 0.9765], ["H", "2i", 0.1839, 0.5568, 0.9439], ["H", "2i", 0.2103, 0.6114, 0.1303], ["H", "2i", 0.2097, 0.8636, 0.5344], ["H", "2i", 0.2245, 0.3616, 0.0755], ["H", "2i", 0.2614, 0.1124, 0.4956], ["H", "2i", 0.296, 0.3831, 0.4426], ["H", "2i", 0.3291, 0.244, 0.5872], ["H", "2i", 0.3307, 0.7082, 0.2454], ["H", "2i", 0.427, 0.7676, 0.659], ["H", "2i", 0.4354, 0.7964, 0.9353], ["H", "2i", 0.4543, 0.2941, 0.897], ["O", "2i", 0.1238, 0.3623, 0.0072], ["O", "2i", 0.2904, 0.4257, 0.7551], ["O", "2i", 0.4328, 0.3782, 0.2094], ["N", "2i", 0.2923, 0.6095, 0.9113], ["Se", "2i", 0.2028, 0.9652, 0.2331], ["Se", "2i", 0.4651, 0.0604, 0.8229], ["S", "2i", 0.3501, 0.5654, 0.7852]]}}, "measured": ["Measured at an unlisted temperature: a = 6.433 Å, b = 10.485 Å, c = 11.844 Å, α = 99.78°, β = 99.51° and γ = 97.08° (Journal of Organic Chemistry, 2007; COD 4024011). The relaxed volume is 5.8% smaller. In the measured cell, the relaxed fractional coordinates put every atom but H within 0.29 Å of its measured place, and every H within 0.57 Å. A measured place of H is often rough, above all where it was found with X-rays, which hardly see H and put it too near the atom that it is bonded to."], "notes_on_the_results": {"notes": ["DFT reaches this structure both by itself and after a learned potential has taken the relaxation's first steps. No distortion of lower symmetry was looked for, except any that an order of spins or orbitals brings, so the crystal may be unstable against one.", "Its volume ends 6% smaller than in the measured structure from which it began. The calculation leaves out thermal and zero-point expansion.", "The strongest bonds, judged by their lengths, form separate C₁₃H₁₇O₃NSe₂S groups, and the shortest contact between those is H–O at 1.78 Å. Between atoms other than H it is O–O at 2.76 Å.", "The formation energy is relative to graphite, H₂ molecules, O₂ molecules, N₂ molecules, trigonal Se and orthorhombic S₈.", "No moments survive from a start with parallel spins.", "The band gap is indirect, from the zone-boundary point k = (0, 0.5, −0.5) to the zone-boundary point k = (0.5, 0, −0.5). The least direct gap lies at the zone-boundary point k = (0.5, 0, −0.5). Here k is in the reciprocal axes of the conventional cell.", "In our tests on crystals of molecules, so narrow a gap in r²SCAN+rVV10 was typically 25 to 40% narrower than HSE06's, which may itself be too narrow."]}, "run_times": {"relaxation_and_ground_state": ["The learned potential PET-MAD, first guess at the structure, which DFT may not use (74 atoms): 74 s on 4 vCPUs (AMD EPYC).", "r²SCAN+rVV10 single point, 2 runs (74 atoms, 16 k-points, spin-polarised): 13 to 43 s each on 16 vCPUs.", "r²SCAN+rVV10 relaxation, 3 runs (74 atoms): from 47 s (16 k-points, 16 steps) to 73 s (72 k-points, 2 steps) on 16 vCPUs, summing to 3.0 min.", "r²SCAN+rVV10 single point with band energies, 2 runs (74 atoms, 16 k-points): 16 s (bands at 39 k-points) and 67 s (bands at 68 k-points) on 16 vCPUs.", "Together these used 91 vCPU-minutes."]}}